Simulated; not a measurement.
{"formula": "LaAlGe", "space_group": "I4_1md", "property": "vacancy", "of": {"defect": "Al vacancy", "charge": 0}, "method": {"name": "r²SCAN supercell, relaxed in a fixed cell", "program": "dft", "known_error": "In 25 pure metals the vacancy's energy was 0.3 eV from the measured one on average and up to 1.1 eV off; no alloy or metallic compound was checked, and of magnetic compounds only two oxides, whose O vacancies were 0.3 and 0.9 eV too high."}, "notes": ["It is in a supercell of 54 atoms that repeats every 11.9 Å.", "Its cell was run without spin, so no moment was looked for.", "In the compound the chemical potential of Al is at most its element's, and wherever it is lower, the vacancy costs less by as much."], "caution": "Some of these results are doubtful; see the notes after them.", "structure": {"cell": {"a": 4.377, "c": 14.759}, "sites": [["La", "4a", 0, 0, 0], ["Al", "4a", 0, 0, 0.4167], ["Ge", "4a", 0, 0, 0.5837]], "relaxed_in": "r²SCAN", "starting_structure": "a measured one from the Crystallography Open Database"}, "values": {"formation_energy_with_its_atom_put_in_its_element_eV": 0.54, "the_same_with_no_atom_moved_eV": 0.71, "element_as": "fcc Al (space group Fm-3m)", "change_of_net_moment_muB": null}, "ground_state": {"method": "r²SCAN", "program": "dft", "energy_above_hull_meV_per_atom": 0, "magnetic_order": "none"}, "notes_on_the_results": {"notes": ["The energy with no atom moved is rough, since it adds the gain by relaxing as found on the relaxation's coarser k-points.", "Relaxing moves the nearest atoms: 3 Ge by 0.07 Å inwards on average.", "The final run's finer k-points raised the vacancy's energy by 0.10 eV, which is included. A learned potential (PET-OMat) gave DFT its first guess, and found no other low minimum by pushing the atoms around this vacancy."]}, "run_times": {"this_property": ["The learned potential PET-OMat, relaxations of a supercell with a vacancy (53 atoms, 1 defect position): 28 s on 16 vCPUs (Intel Xeon).", "r²SCAN relaxation in a fixed cell, 2 runs (16 k-points, 4 steps): 56 s (53 atoms) and 56 s (54 atoms) on 16 vCPUs (Intel Xeon).", "r²SCAN single point, 3 runs: from 4 s (6 atoms, 144 k-points) to 72 s (53 atoms, 16 k-points) on 4 vCPUs, summing to 95 s.", "r²SCAN single point (53 atoms, 5×5×5 k-mesh): 2.6 min on 16 vCPUs (Intel Xeon).", "Together these used 85 vCPU-minutes.", "Its runs, timed or not, include those on the perfect crystal, but not any shared ones behind its element's energy."]}}